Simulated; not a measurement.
{"formula": "MgSiO3", "space_group": "R-3", "property": "the elastic constants, and the bulk, shear and Young's moduli", "method": {"name": "small strains, starting from the crystal as relaxed in revPBE", "program": "our DFT code", "run_in": "revPBE", "as_run": ["Our DFT code strained the relaxed crystal, in revPBE."], "in_general": "The cell is strained slightly along each independent direction, its atoms are relaxed, and the elastic constants are read from the stresses, in the ground state's own method and magnetic order. The moduli are Hill's means for a dense polycrystal at 0 K. They say how a perfect crystal gives at first, and nothing of when it yields or breaks. Our DFT code, VASP or ABINIT gives the forces and stresses, and our own scripts fit the constants to them. Outside our DFT code they also relax the atoms, and they correct VASP's stress for its cutoff."}, "notes": ["Our DFT code strained the relaxed crystal, in revPBE."], "structure": {"cell": {"a": 4.81, "c": 13.835}, "sites": [["Mg", "6c", 0, 0, 0.1387], ["Si", "6c", 0, 0, 0.3416], ["O", "18f", 0.0111, 0.3819, 0.9267]], "relaxed_in": "revPBE", "starting_structure": "a calculated one from the Materials Project"}, "values": {"bulk_modulus_in_GPa": 179, "shear_modulus_in_GPa": 111, "Young's_modulus_in_GPa": 277}, "notes_on_the_results": {"notes": ["Elastic constants in GPa (atoms relaxed under strains of about 1%, x along a and y in the plane of a and b): C₁₁ = 401, C₁₂ = 133, C₁₃ = 61.1, C₃₃ = 320, C₄₄ = 85.3, C₁₄ = 17.5, C₁₅ = 22.5.", "A polycrystal, by Hill's mean: bulk modulus 179 GPa, shear modulus 111 GPa, Young's modulus 277 GPa, Poisson's ratio 0.24."]}, "run_times": {"this_calculation": ["Our DFT code, revPBE relaxation in a fixed cell for the elastic constants, 4 runs (10 atoms, 6×6×6 k-mesh, 5 steps): 6 to 16 s each on 16 vCPUs, summing to 39 s."]}}